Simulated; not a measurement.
{"series": "the step X–H → bare X + H on a nearby anion (X is the site's own atom), at the dangling bonds in a stack of HfO₂/SiO₂ on Si₀.₇₅Ge₀.₂₅(001)", "what_changes": "the site", "about": "These values are gathered from the members' own records, and the series may have further members that aren't given here. A pair of members is compared in the methods that have both. The methods disagree on it if two put it in opposite orders, each by more than any stated margin, and it's otherwise too close to tell if one is within that margin. Signs are counted likewise. A percentage is null where the mean size is within the margin. Agreement between methods doesn't show that they're right.", "quantities": [{"quantity": "the barrier from the start, in eV", "methods_and_checks": ["Plane-wave PAW DFT, with waves that fade out about a cutoff of 510 eV and end at 561, the one k-point (¼, ¼, ¼) and 0.01 eV of Gaussian smearing. A learned potential proposed each route, and r²SCAN and HSE06 each relaxed its ends and its elastic band, unless a member's note says otherwise. The other hybrids are single points on HSE06's path, and the other functionals on r²SCAN's. Each member has its own lowest route, so the partner atoms can differ, as well as what the series changes. A route has a start and an end. Each is this route's own local minimum, with the reactants or the products side by side, and their lowest form can lie well under it. Against 10 measured activation energies of H₂'s reaction with dangling bonds and of the H's loss, with zero-point terms, HSE06 was 0.35 eV off on average (16% of their size). That missed our marks, but beat predicting no change between like cases. The others' mean misses were: HISS 0.36 eV (17%), r²SCAN 0.39 eV (18%). At the Si and Ge of a channel, its barriers counted from H₂ in the gas were on average 0.33 eV too low (21%), and its energies to free an H atom 0.48 eV too high (18%). Some of the measured barriers count from H₂ dissolved in the oxide, which could move that first error by 0.1 eV (6%) either way. Those are all in Si, SiGe, SiC or SiO₂, and no other material's, passivant's or step's energy was checked."], "members": [{"member": "a dangling bond on Si, backed by one Ge, one O and one Si, at H102, 0.6 Å into the Si₀.₇₅Ge₀.₂₅ from interface 1, the upper (001) face of Si₀.₇₅Ge₀.₂₅ under SiO₂", "note": "In r²SCAN another route's end, with the products placed otherwise, lies 0.76 eV under this one's, so the barrier from there is that much higher.", "HSE06": 3.31, "HISS": 3.55, "r²SCAN": 3.36, "RPBE": 3.08}, {"member": "a dangling bond on Si, backed by two Ge and one O, at H114, 0.4 Å into the Si₀.₇₅Ge₀.₂₅ from interface 4, the lower (001) face of Si₀.₇₅Ge₀.₂₅ under SiO₂", "note": "In r²SCAN the end lies under 0.03 eV below the top, and so is hardly a minimum. In r²SCAN another route's end, with the products placed otherwise, lies 0.62 eV under this one's, so the barrier from there is that much higher.", "HSE06": 2.6, "HISS": 2.9, "r²SCAN": 2.6, "RPBE": 2.29}, {"member": "a dangling bond on Si, backed by two Ge and one Si, at H116, 0.6 Å into the Si₀.₇₅Ge₀.₂₅ from interface 4, the lower (001) face of Si₀.₇₅Ge₀.₂₅ under SiO₂", "note": "In r²SCAN another route's end, with the products placed otherwise, lies 0.20 eV under this one's, so the barrier from there is that much higher.", "HSE06": 2.25, "HISS": 2.48, "r²SCAN": 2.32, "RPBE": 2.08}, {"member": "a dangling bond on Si, backed by two Si and one Ge, at H104, 0.4 Å into the Si₀.₇₅Ge₀.₂₅ from interface 1, the upper (001) face of Si₀.₇₅Ge₀.₂₅ under SiO₂", "HSE06": 2.62, "HISS": 2.87, "r²SCAN": 2.6, "RPBE": 2.47}], "agreement": {"margin": 0.05, "all methods": {"on_each_member's_sign": {"agree": 4, "disagree": 0}, "on_each_pair's_order": {"agree": 5, "disagree": 0, "too_close_to_tell": 1}}, "HISS against HSE06": {"on_each_member's_sign": {"agree": 4, "disagree": 0}, "on_each_pair's_order": {"agree": 5, "disagree": 0, "too_close_to_tell": 1}, "mean_difference": 0.255, "mean_absolute_difference_as_percent_of_the_mean_size": 9.5, "mean_absolute_difference_in_changes_between_members_as_percent_of_their_mean_size": 6.9}, "r²SCAN against HSE06": {"on_each_member's_sign": {"agree": 4, "disagree": 0}, "on_each_pair's_order": {"agree": 5, "disagree": 0, "too_close_to_tell": 1}, "mean_difference": 0.025, "mean_absolute_difference_as_percent_of_the_mean_size": 1.3, "mean_absolute_difference_in_changes_between_members_as_percent_of_their_mean_size": 10.0}, "RPBE against HSE06": {"on_each_member's_sign": {"agree": 4, "disagree": 0}, "on_each_pair's_order": {"agree": 5, "disagree": 0, "too_close_to_tell": 1}, "mean_difference": -0.215, "mean_absolute_difference_as_percent_of_the_mean_size": 8.0, "mean_absolute_difference_in_changes_between_members_as_percent_of_their_mean_size": 16.9}}}, {"quantity": "the reverse barrier, in eV", "methods_and_checks": ["Plane-wave PAW DFT, with waves that fade out about a cutoff of 510 eV and end at 561, the one k-point (¼, ¼, ¼) and 0.01 eV of Gaussian smearing. A learned potential proposed each route, and r²SCAN and HSE06 each relaxed its ends and its elastic band, unless a member's note says otherwise. The other hybrids are single points on HSE06's path, and the other functionals on r²SCAN's. Each member has its own lowest route, so the partner atoms can differ, as well as what the series changes. A route has a start and an end. Each is this route's own local minimum, with the reactants or the products side by side, and their lowest form can lie well under it. Against 10 measured activation energies of H₂'s reaction with dangling bonds and of the H's loss, with zero-point terms, HSE06 was 0.35 eV off on average (16% of their size). That missed our marks, but beat predicting no change between like cases. The others' mean misses were: HISS 0.36 eV (17%), r²SCAN 0.39 eV (18%). At the Si and Ge of a channel, its barriers counted from H₂ in the gas were on average 0.33 eV too low (21%), and its energies to free an H atom 0.48 eV too high (18%). Some of the measured barriers count from H₂ dissolved in the oxide, which could move that first error by 0.1 eV (6%) either way. Those are all in Si, SiGe, SiC or SiO₂, and no other material's, passivant's or step's energy was checked."], "members": [{"member": "a dangling bond on Si, backed by one Ge, one O and one Si, at H102, 0.6 Å into the Si₀.₇₅Ge₀.₂₅ from interface 1, the upper (001) face of Si₀.₇₅Ge₀.₂₅ under SiO₂", "note": "In r²SCAN another route's end, with the products placed otherwise, lies 0.76 eV under this one's, so the barrier from there is that much higher.", "HSE06": 0.13, "HISS": 0.1, "r²SCAN": 0.17, "RPBE": 0.22}, {"member": "a dangling bond on Si, backed by two Ge and one O, at H114, 0.4 Å into the Si₀.₇₅Ge₀.₂₅ from interface 4, the lower (001) face of Si₀.₇₅Ge₀.₂₅ under SiO₂", "note": "In r²SCAN the end lies under 0.03 eV below the top, and so is hardly a minimum. In r²SCAN another route's end, with the products placed otherwise, lies 0.62 eV under this one's, so the barrier from there is that much higher.", "HSE06": 0.05, "HISS": 0.1, "r²SCAN": 0.01, "RPBE": 0.0}, {"member": "a dangling bond on Si, backed by two Ge and one Si, at H116, 0.6 Å into the Si₀.₇₅Ge₀.₂₅ from interface 4, the lower (001) face of Si₀.₇₅Ge₀.₂₅ under SiO₂", "note": "In r²SCAN another route's end, with the products placed otherwise, lies 0.20 eV under this one's, so the barrier from there is that much higher.", "HSE06": 0.39, "HISS": 0.41, "r²SCAN": 0.38, "RPBE": 0.37}, {"member": "a dangling bond on Si, backed by two Si and one Ge, at H104, 0.4 Å into the Si₀.₇₅Ge₀.₂₅ from interface 1, the upper (001) face of Si₀.₇₅Ge₀.₂₅ under SiO₂", "HSE06": 0.44, "HISS": 0.49, "r²SCAN": 0.36, "RPBE": 0.42}], "agreement": {"margin": 0.05, "all methods": {"on_each_member's_sign": {"agree": 3, "disagree": 0, "too_close_to_tell": 1}, "on_each_pair's_order": {"agree": 4, "disagree": 0, "too_close_to_tell": 2}}, "HISS against HSE06": {"on_each_member's_sign": {"agree": 3, "disagree": 0, "too_close_to_tell": 1}, "on_each_pair's_order": {"agree": 4, "disagree": 0, "too_close_to_tell": 2}, "mean_difference": 0.0225, "mean_absolute_difference_as_percent_of_the_mean_size": 14.9, "mean_absolute_difference_in_changes_between_members_as_percent_of_their_mean_size": 18.9}, "r²SCAN against HSE06": {"on_each_member's_sign": {"agree": 3, "disagree": 0, "too_close_to_tell": 1}, "on_each_pair's_order": {"agree": 5, "disagree": 0, "too_close_to_tell": 1}, "mean_difference": -0.0225, "mean_absolute_difference_as_percent_of_the_mean_size": 16.8, "mean_absolute_difference_in_changes_between_members_as_percent_of_their_mean_size": 27.3}, "RPBE against HSE06": {"on_each_member's_sign": {"agree": 3, "disagree": 0, "too_close_to_tell": 1}, "on_each_pair's_order": {"agree": 5, "disagree": 0, "too_close_to_tell": 1}, "mean_difference": 0.0, "mean_absolute_difference_as_percent_of_the_mean_size": 17.8, "mean_absolute_difference_in_changes_between_members_as_percent_of_their_mean_size": 29.4}}}, {"quantity": "the reaction energy, in eV", "methods_and_checks": ["Plane-wave PAW DFT, with waves that fade out about a cutoff of 510 eV and end at 561, the one k-point (¼, ¼, ¼) and 0.01 eV of Gaussian smearing. A learned potential proposed each route, and r²SCAN and HSE06 each relaxed its ends and its elastic band, unless a member's note says otherwise. The other hybrids are single points on HSE06's path, and the other functionals on r²SCAN's. Each member has its own lowest route, so the partner atoms can differ, as well as what the series changes. A route has a start and an end. Each is this route's own local minimum, with the reactants or the products side by side, and their lowest form can lie well under it. Against 10 measured activation energies of H₂'s reaction with dangling bonds and of the H's loss, with zero-point terms, HSE06 was 0.35 eV off on average (16% of their size). That missed our marks, but beat predicting no change between like cases. The others' mean misses were: HISS 0.36 eV (17%), r²SCAN 0.39 eV (18%). At the Si and Ge of a channel, its barriers counted from H₂ in the gas were on average 0.33 eV too low (21%), and its energies to free an H atom 0.48 eV too high (18%). Some of the measured barriers count from H₂ dissolved in the oxide, which could move that first error by 0.1 eV (6%) either way. Those are all in Si, SiGe, SiC or SiO₂, and no other material's, passivant's or step's energy was checked."], "members": [{"member": "a dangling bond on Si, backed by one Ge, one O and one Si, at H102, 0.6 Å into the Si₀.₇₅Ge₀.₂₅ from interface 1, the upper (001) face of Si₀.₇₅Ge₀.₂₅ under SiO₂", "note": "In r²SCAN another route's end, with the products placed otherwise, lies 0.76 eV under this one's, so the barrier from there is that much higher.", "HSE06": 3.18, "HISS": 3.45, "r²SCAN": 3.19, "RPBE": 2.86}, {"member": "a dangling bond on Si, backed by two Ge and one O, at H114, 0.4 Å into the Si₀.₇₅Ge₀.₂₅ from interface 4, the lower (001) face of Si₀.₇₅Ge₀.₂₅ under SiO₂", "note": "In r²SCAN the end lies under 0.03 eV below the top, and so is hardly a minimum. In r²SCAN another route's end, with the products placed otherwise, lies 0.62 eV under this one's, so the barrier from there is that much higher.", "HSE06": 2.55, "HISS": 2.8, "r²SCAN": 2.59, "RPBE": 2.29}, {"member": "a dangling bond on Si, backed by two Ge and one Si, at H116, 0.6 Å into the Si₀.₇₅Ge₀.₂₅ from interface 4, the lower (001) face of Si₀.₇₅Ge₀.₂₅ under SiO₂", "note": "In r²SCAN another route's end, with the products placed otherwise, lies 0.20 eV under this one's, so the barrier from there is that much higher.", "HSE06": 1.86, "HISS": 2.08, "r²SCAN": 1.94, "RPBE": 1.71}, {"member": "a dangling bond on Si, backed by two Si and one Ge, at H104, 0.4 Å into the Si₀.₇₅Ge₀.₂₅ from interface 1, the upper (001) face of Si₀.₇₅Ge₀.₂₅ under SiO₂", "HSE06": 2.18, "HISS": 2.38, "r²SCAN": 2.24, "RPBE": 2.05}], "agreement": {"margin": 0.05, "all methods": {"on_each_member's_sign": {"agree": 4, "disagree": 0}, "on_each_pair's_order": {"agree": 6, "disagree": 0}}, "HISS against HSE06": {"on_each_member's_sign": {"agree": 4, "disagree": 0}, "on_each_pair's_order": {"agree": 6, "disagree": 0}, "mean_difference": 0.235, "mean_absolute_difference_as_percent_of_the_mean_size": 9.6, "mean_absolute_difference_in_changes_between_members_as_percent_of_their_mean_size": 5.5}, "r²SCAN against HSE06": {"on_each_member's_sign": {"agree": 4, "disagree": 0}, "on_each_pair's_order": {"agree": 6, "disagree": 0}, "mean_difference": 0.0475, "mean_absolute_difference_as_percent_of_the_mean_size": 1.9, "mean_absolute_difference_in_changes_between_members_as_percent_of_their_mean_size": 5.3}, "RPBE against HSE06": {"on_each_member's_sign": {"agree": 4, "disagree": 0}, "on_each_pair's_order": {"agree": 6, "disagree": 0}, "mean_difference": -0.215, "mean_absolute_difference_as_percent_of_the_mean_size": 8.8, "mean_absolute_difference_in_changes_between_members_as_percent_of_their_mean_size": 15.7}}}, {"quantity": "the top's height over the separated reactants, with the site neutral, any molecule in the gas and any carrier at the band edge of Si₀.₇₅Ge₀.₂₅, in eV", "methods_and_checks": ["Plane-wave PAW DFT, with waves that fade out about a cutoff of 510 eV and end at 561, the one k-point (¼, ¼, ¼) and 0.01 eV of Gaussian smearing. A learned potential proposed each route, and r²SCAN and HSE06 each relaxed its ends and its elastic band, unless a member's note says otherwise. The other hybrids are single points on HSE06's path, and the other functionals on r²SCAN's. Each member has its own lowest route, so the partner atoms can differ, as well as what the series changes. A route has a start and an end. Each is this route's own local minimum, with the reactants or the products side by side, and their lowest form can lie well under it. Against 10 measured activation energies of H₂'s reaction with dangling bonds and of the H's loss, with zero-point terms, HSE06 was 0.35 eV off on average (16% of their size). That missed our marks, but beat predicting no change between like cases. The others' mean misses were: HISS 0.36 eV (17%), r²SCAN 0.39 eV (18%). At the Si and Ge of a channel, its barriers counted from H₂ in the gas were on average 0.33 eV too low (21%), and its energies to free an H atom 0.48 eV too high (18%). Some of the measured barriers count from H₂ dissolved in the oxide, which could move that first error by 0.1 eV (6%) either way. Those are all in Si, SiGe, SiC or SiO₂, and no other material's, passivant's or step's energy was checked."], "members": [{"member": "a dangling bond on Si, backed by one Ge, one O and one Si, at H102, 0.6 Å into the Si₀.₇₅Ge₀.₂₅ from interface 1, the upper (001) face of Si₀.₇₅Ge₀.₂₅ under SiO₂", "note": "In r²SCAN another route's end, with the products placed otherwise, lies 0.76 eV under this one's, so the barrier from there is that much higher.", "HSE06": 3.31, "HISS": 3.55, "r²SCAN": 3.36, "RPBE": 3.08}, {"member": "a dangling bond on Si, backed by two Ge and one O, at H114, 0.4 Å into the Si₀.₇₅Ge₀.₂₅ from interface 4, the lower (001) face of Si₀.₇₅Ge₀.₂₅ under SiO₂", "note": "In r²SCAN the end lies under 0.03 eV below the top, and so is hardly a minimum. In r²SCAN another route's end, with the products placed otherwise, lies 0.62 eV under this one's, so the barrier from there is that much higher.", "HSE06": 2.6, "HISS": 2.9, "r²SCAN": 2.6, "RPBE": 2.29}, {"member": "a dangling bond on Si, backed by two Ge and one Si, at H116, 0.6 Å into the Si₀.₇₅Ge₀.₂₅ from interface 4, the lower (001) face of Si₀.₇₅Ge₀.₂₅ under SiO₂", "note": "In r²SCAN another route's end, with the products placed otherwise, lies 0.20 eV under this one's, so the barrier from there is that much higher.", "HSE06": 2.25, "HISS": 2.48, "r²SCAN": 2.32, "RPBE": 2.08}, {"member": "a dangling bond on Si, backed by two Si and one Ge, at H104, 0.4 Å into the Si₀.₇₅Ge₀.₂₅ from interface 1, the upper (001) face of Si₀.₇₅Ge₀.₂₅ under SiO₂", "HSE06": 2.62, "HISS": 2.87, "r²SCAN": 2.6, "RPBE": 2.47}], "agreement": {"margin": 0.05, "all methods": {"on_each_member's_sign": {"agree": 4, "disagree": 0}, "on_each_pair's_order": {"agree": 5, "disagree": 0, "too_close_to_tell": 1}}, "HISS against HSE06": {"on_each_member's_sign": {"agree": 4, "disagree": 0}, "on_each_pair's_order": {"agree": 5, "disagree": 0, "too_close_to_tell": 1}, "mean_difference": 0.255, "mean_absolute_difference_as_percent_of_the_mean_size": 9.5, "mean_absolute_difference_in_changes_between_members_as_percent_of_their_mean_size": 6.9}, "r²SCAN against HSE06": {"on_each_member's_sign": {"agree": 4, "disagree": 0}, "on_each_pair's_order": {"agree": 5, "disagree": 0, "too_close_to_tell": 1}, "mean_difference": 0.025, "mean_absolute_difference_as_percent_of_the_mean_size": 1.3, "mean_absolute_difference_in_changes_between_members_as_percent_of_their_mean_size": 10.0}, "RPBE against HSE06": {"on_each_member's_sign": {"agree": 4, "disagree": 0}, "on_each_pair's_order": {"agree": 5, "disagree": 0, "too_close_to_tell": 1}, "mean_difference": -0.215, "mean_absolute_difference_as_percent_of_the_mean_size": 8.0, "mean_absolute_difference_in_changes_between_members_as_percent_of_their_mean_size": 16.9}}}]}